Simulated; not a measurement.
{"formula": "Cs3Nb2Br9", "space_group": "P6_3/mmc", "property": "lattice thermal conductivity", "of": {"temperature_K": 600}, "method": {"name": "the phonons' Boltzmann equation with three-phonon, four-phonon and isotope scattering but none by spins, and wave-like tunnelling between branches, on forces from r²SCAN+rVV10", "program": "The DFT code, phono3py 4.13 and FourPhonon 1.3, with our own scripts for the force constants", "known_error": "In our tests near 300 K, some in PBEsol, crystals that were too anharmonic for this method or had imaginary modes came out at 0.3 to 4 times the measured value."}, "notes": ["The crystal is taken as perfectly ordered, and any mixing of its elements on one kind of site, as in a solid solution, would usually lower the conductivity, and greatly if their masses differ widely.", "An element's sites are numbered in the order in which the structure lists them.", "Wavevectors q are in the reciprocal axes of the conventional cell.", "The remaining notes are on the crystal's structure and ground state.", "Without a U, the gap in r²SCAN+rVV10 of a compound with moments on an open d shell can be several times too narrow.", "r²SCAN+rVV10 can choose the wrong magnetic order, or give one to a crystal that really has none."], "caution": "Some of these results are doubtful; see the notes after them.", "structure": {"cell": {"a": 7.697, "c": 18.062}, "sites": [["Cs", "2b", 0, 0, 0.25], ["Cs", "4f", "1/3", "2/3", 0.0736], ["Nb", "4f", "1/3", "2/3", 0.6754], ["Br", "6h", 0.493, 0.986, 0.25], ["Br", "12k", 0.1728, 0.3456, 0.5929]], "relaxed_in": "r²SCAN+rVV10", "starting_structure": "a calculated one from the Materials Cloud three-dimensional crystals database, as copied in the data set Massive Atomic Diversity"}, "values": {"conductivity_W_per_m_K": null}, "ground_state": {"method": "r²SCAN+rVV10", "program": "dft", "energy_above_hull_meV_per_atom": 0, "magnetic_order": "antiferromagnetic"}, "notes_on_the_results": {"notes": ["The conductivity isn't settled, since in displacements as large as thermal motion's at 600 K the cubic forces are 30.9% of the harmonic ones, and we trust force constants of the lattice at rest only up to 30%. The fitted force constants give no imaginary phonon.", "Its phonons' widths are on average 11.7% of their frequencies, where we trust this perturbation theory only up to 8%. Without four-phonon scattering, whose calculated rates are unsure once they are so high, the mean width would be 6.7%. The solution itself came to 0.25 W/(m K), as a mean over directions. That and the figures below may be far off, and count as no values. In our tests, crystals that were too anharmonic mostly came out at 0.4 to 0.9 times their measured conductivities, but CuI at 4 times. The force constants were fitted to the forces in 22 randomly displaced supercells, with Born charges found by perturbation theory with PBEsol+U, on the crystal as relaxed in that, with a U of 3.5 eV on Nb.", "By direction, the solution came to 0.24 W/(m K) in the plane of a and b, and 0.28 along c.", "The forces are those of the antiferromagnetic state that was calculated, at 0 K. Its spins then have less symmetry than the crystal, so the fit averages the force constants over their domains, and misses the harmonic forces by 1.3%. Heat that the spins carry is left out, and so is their scattering of phonons. That scattering would lower the lattice's part, above all where the spins are disordered. In our test at 300 K, MnF₂, MnO and MnTe, and NiO and Fe₂O₃ with a U, came out at 0.7 to 1.4 times their measured conductivities, but Cr₂O₃ at 3.4 times.", "The heat capacity is 1.24 MJ/(m³ K). In displacements as large as classical thermal motion's, the cubic forces are 31% of the harmonic ones. The strongest bonds set that figure, which says little of a loosely held atom. Over all the modes, most of which carry little heat, the phonons' widths are on average 11.7% of their frequencies, and would be 6.7% without four-phonon scattering. Four-phonon collisions make 23% of the scattering of those that carry the heat.", "Half of the heat is carried by phonons below 21 cm⁻¹, and nine tenths below 198, in a spectrum that reaches 282 and whose widest gap runs from 71 to 88. Half is carried by free paths of over 5.5 nm, in modes that hold 0.80% of the heat capacity. Half is carried by phonons that are faster than 1.3 km/s, and half by those that live longer than 3.7 ps. These medians follow whichever modes still carry the heat, so more scattering can raise them.", "By frequency, in steps of 25 cm⁻¹ from zero, the shares of the heat are 60, 25, 2, 0, 1, 1, 1, 1 and 5%, with 5% above 225. By branch, counted from the lowest at each wavevector, the first 6 carry 18, 20, 18, 7, 13 and 3%, and the other 78 together 21%.", "These are the 8 modes with the largest shares of the heat on this mesh of 243 wavevectors, each with its number of equivalent wavevectors, its frequency, speed and lifetime, and their joint share: branch 3 at q = (1/9, 0, 0), ×6, 14 cm⁻¹, 2.4 km/s, 10 ps, 7.3%; branch 5 at q = (1/9, 0, 1/3), ×12, 20 cm⁻¹, 2.2 km/s, 5.9 ps, 7.0%; branch 2 at q = (1/9, 0, 1/3), ×12, 13 cm⁻¹, 1.5 km/s, 7.8 ps, 4.3%; branch 2 at q = (1/9, 0, 0), ×6, 8 cm⁻¹, 1.3 km/s, 17 ps, 3.8%; branch 1 at q = (1/9, 0, 0), ×6, 7 cm⁻¹, 1.3 km/s, 17 ps, 3.6%; branch 3 at q = (0, 0, 1/3), ×2, 16 cm⁻¹, 2.5 km/s, 9.8 ps, 3.4%; branch 1 at q = (1/9, 0, 1/3), ×12, 11 cm⁻¹, 1.3 km/s, 7.4 ps, 3.3%; branch 5 at q = (1/9, 1/9, 1/3), ×12, 26 cm⁻¹, 2.0 km/s, 3.3 ps, 2.6%. The modes nearest Γ also stand for the longer waves that the mesh misses, so their shares, and those of the lowest frequencies, depend on the mesh. The four-phonon rates are sampled at random, so the lifetime and share of a mode that is scattered mostly that way can be far off.", "It would be 23% higher without four-phonon scattering, the same with one isotope of each element, and the same by relaxation times. Tunnelling between modes gives 41% of it, or 0.10 W/(m K), which is left out of the shares of the heat above. Our own correction for the longest sound waves, which phono3py's mesh samples poorly, gives 9% of the conductivity. In grains of 100 nm, whose walls scatter every phonon, it is 0.24 W/(m K), or 96% as much. That includes 0.10 W/(m K) of tunnelling, which was calculated again with the walls' scattering added to the modes' widths. Of the heat in those grains, tunnelling aside, half is carried below 22 cm⁻¹ and nine tenths below 202, and the lowest three branches carry 53%. With tunnelling, the conductivity within such a grain is 0.22 W/(m K) along a, 0.22 along b and 0.27 along c. Tunnelling isn't calculated again for the mean values without four-phonon scattering and with one isotope of each element, but is held at 0.10 W/(m K).", "By the fitted force constants, the lowest optical mode at Γ is 21 cm⁻¹, moving the atoms mostly perpendicular to c, with 61% of its kinetic energy on Br (35% on Br2 and 26% on Br1), 21% on Cs (13% on Cs1) and 18% on Nb; and the lowest mode of the waves that double the cell, at A, is 12 cm⁻¹, moving the atoms mostly perpendicular to c, with 56% of its kinetic energy on Br (37% on Br2 and 19% on Br1), 30% on Cs (20% on Cs2 and 10% on Cs1) and 14% on Nb. Under 40 cm⁻¹ the fit can be off by tens of cm⁻¹, and can hide a weak instability. A mode can be low because its atoms are heavy, so these shares needn't show which atom is held most loosely.", "At 600 K its phonons are strongly damped. Heat then also shifts their frequencies, which is left out, and can change the value by a third or more.", "A separate calculation of its harmonic spectrum, by frozen waves, found no imaginary mode at its own wavevectors."]}, "run_times": {"this_property": ["Drawing of randomly displaced supercells: 3 s on 4 vCPUs (AMD EPYC).", "r²SCAN+rVV10 single point, 25 runs (spin-polarised): from 2.6 min (224 atoms, 1 k-point) to 17 min (168 atoms, 2×2×2 k-mesh) on 16 vCPUs (AMD EPYC), summing to 2.7 h.", "r²SCAN+rVV10 single point (280 atoms, 2 k-points, spin-polarised): 10 min on 32 vCPUs (AMD EPYC).", "PBEsol+U single point, 3 runs (56 atoms, spin-polarised): from 52 s (6 k-points) to 2.1 min (32 k-points) on 16 vCPUs (AMD EPYC), summing to 4.8 min.", "PBEsol+U relaxation (56 atoms, 12 k-points, spin-polarised, 6 steps): 3.5 min on 16 vCPUs (AMD EPYC).", "PBEsol+U single point with band energies, 2 runs (56 atoms, 30 k-points, spin-polarised): 2.8 min (bands at 40 k-points) and 2.8 min (bands at 36 k-points) on 32 vCPUs (AMD EPYC).", "PBEsol+U single point with band energies (56 atoms, 30 k-points, bands at 10 k-points, spin-polarised): 1.8 min on 16 vCPUs (AMD EPYC).", "PBEsol+U DFPT permittivity and Born charges with their ground state (56 atoms, 30 k-points, 96-point k-mesh for the field's response in a reduced basis, spin-polarised): 1.9 h on 32 vCPUs (Intel Xeon).", "phono3py and FourPhonon, phonon Boltzmann transport with three-phonon scattering and randomly sampled four-phonon processes, after a fit of force constants to given forces (28 atoms, 243 three-phonon q-points): 3.5 min on 16 vCPUs (AMD EPYC).", "Together these used 115 vCPU-hours."]}}